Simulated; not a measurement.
{"formula": "CsKNpF6", "space_group": "P-31c", "property": "Bader charges", "method": {"name": "r²SCAN+U (U = 1 eV on Np), with Bader's analysis of the density", "program": "our DFT code", "known_error": "In our tests on over 100 crystals, our DFT code's and VASP's mean charges of an element differed by 0.01 e in the median, and by about 0.3 e at most, in perchlorates, where our DFT code's match a calculation with all the electrons."}, "notes": ["A Bader charge is not an oxidation state: in a salt it's usually smaller, and in an alloy it also counts how the atoms share the space.", "Our own script averages the atoms' charges, and gives any maximum of the density on a bond between two like atoms of a non-metal or metalloid to those atoms.", "The values leave out spin–orbit coupling.", "The remaining notes are on the crystal's structure and ground state.", "The ground state's moments on neptunium are the spins alone, without the orbital moments that spin–orbit coupling brings. The real moments on neptunium, and their order, may be quite different, or they may vanish.", "With spin–orbit coupling a gap in r²SCAN+U is usually too narrow, so it needn't be nearer the real one than the gap without.", "r²SCAN+U can choose the wrong magnetic order, or give one to a crystal that really has none."], "caution": "The crystal's structure or ground state is in some doubt; see the notes after the results.", "structure": {"cell": {"a": 6.661, "c": 11.553}, "sites": [["Cs", "2b", 0, 0, 0], ["K", "2c", "1/3", "2/3", 0.25], ["Np", "2d", "2/3", "1/3", 0.25], ["F", "12i", 0.0528, 0.4004, 0.6474]], "relaxed_in": "r²SCAN+U (U = 1 eV on Np)", "starting_structure": "a calculated one from the Alexandria database"}, "values": {"mean_charges_e": {"Cs": 0.95, "K": 0.91, "Np": 2.77, "F": -0.77}, "mean_basin_volumes_Å3": {"Cs": 38.3, "K": 20.2, "Np": 17.0, "F": 18.9}}, "ground_state": {"method": "r²SCAN+U", "program": "our DFT code", "energy_above_hull_meV_per_atom": 57, "magnetic_order": "ferromagnetic", "kind_of_order_is_decided_in_this_method": false}, "notes_on_the_results": {"notes": ["The basins leave out 15% of the cell, where the density is under 0.001 electrons per bohr³.", "The remaining notes are on the crystal's structure and ground state.", "The magnetic order is undecided, since the lowest states are too close to rank with confidence."]}, "run_times": {"this_property": ["Our DFT code, r²SCAN+U single point with Bader charges (18 atoms, 144 k-points, spin-polarised): 51 s on 16 vCPUs (Intel Xeon)."]}}